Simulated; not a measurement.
{"formula": "C4H5AgN4S2", "space_group": "P-1", "property": "orbital make-up of the electronic states", "method": {"name": "r²SCAN+rVV10, with Löwdin's projections of the states", "program": "our DFT code", "known_error": "In our tests on 61 crystals, our DFT code and VASP agreed within 0.05 eV on a centre and 1 point on a share nine times in ten, but another choice of orbitals often changes a share by 10 to 60% of itself, and typically moves a centre by 0.1 eV, or by 0.3 for an early metal's d and 0.7 for a metal's p."}, "notes": ["Our DFT code projects the states on free atoms' orbitals, made orthogonal by Löwdin's method, and our own script averages over energy, so counts and shares are approximate.", "A shell's centre is the mean energy of the middle 80% of its filled states, over all its element's atoms, and its marks are the means around their 10% and 90% points. Its count includes its share of the bonds, so a formally empty shell has one too.", "Energies are from the valence-band top, and states are counted down to −12 eV. A shell may have gaps between its marks, so its centre is a mean and needn't be a level. Weight in a distant band can pull a mark far out, and the centre too.", "The shares of the highest filled and the lowest empty state are means over any states that are degenerate with them. Those within 0.3 eV can differ, since a flatter band nearby can outweigh that state.", "The rest of the states lies in shells that aren't named, such as most elements' outer s, or in no orbital, as between the atoms. Most metals' empty p shells aren't projected on, so their neighbours' counts and shares take in part of that weight.", "The remaining notes are on the crystal's structure and ground state.", "r²SCAN+rVV10 puts Cu's and Ag's filled d levels too high, so such a compound's gap is typically 0.6 to 1.1 eV too narrow, and can close."], "caution": "Some of these results are doubtful; see the notes after them.", "values": {"filled_shells": {"Ag 4d": {"electrons_per_atom": 9.9, "centre_eV": -2.58, "lower_mark_eV": -4.2, "upper_mark_eV": -0.9}, "C 2p": {"electrons_per_atom": 2.3, "centre_eV": -5.77, "lower_mark_eV": -8.9, "upper_mark_eV": -2.9}, "N 2p": {"electrons_per_atom": 3.2, "centre_eV": -5.22, "lower_mark_eV": -9.6, "upper_mark_eV": -1.7}, "H 1s": {"electrons_per_atom": 0.6, "centre_eV": -6.83, "lower_mark_eV": -10.2, "upper_mark_eV": -4.1}, "S 3p": {"electrons_per_atom": 4.4, "centre_eV": -2.67, "lower_mark_eV": -6.3, "upper_mark_eV": -0.4}}, "shares_within_0.3_eV_of_the_valence_band_top_percent": {"S 3p": 55, "Ag 4d": 22, "N 2p": 18, "C 2p": 3, "H 1s": 1, "the rest": 2}, "shares_within_0.3_eV_of_the_conduction_band_bottom_percent": {"C 2p": 34, "N 2p": 33, "S 3p": 6, "H 1s": 2, "Ag 4d": 1, "the rest": 25}, "shares_of_the_highest_filled_state_percent": {"S 3p": 52, "N 2p": 22, "Ag 4d": 20, "C 2p": 4, "H 1s": 1, "the rest": 2}, "shares_of_the_lowest_empty_state_percent": {"C 2p": 35, "N 2p": 34, "S 3p": 6, "H 1s": 1, "the rest": 24}}, "structure": {"cell": {"a": 7.574, "b": 7.357, "c": 7.813, "alpha": 80.87, "beta": 83.92, "gamma": 65.53}, "sites": [["Ag", "2i", 0.0693, 0.4032, 0.3428], ["C", "2i", 0.1867, 0.7992, 0.3857], ["C", "2i", 0.2102, 0.9771, 0.0893], ["C", "2i", 0.2555, 0.4715, 0.9644], ["C", "2i", 0.4505, 0.8555, 0.3256], ["N", "2i", 0.1803, 0.549, 0.8321], ["N", "2i", 0.2805, 0.8819, 0.2602], ["N", "2i", 0.3077, 0.7244, 0.5165], ["N", "2i", 0.471, 0.7597, 0.4823], ["H", "2i", 0.0683, 0.1005, 0.1019], ["H", "2i", 0.2024, 0.8659, 0.0169], ["H", "2i", 0.2807, 0.6555, 0.6354], ["H", "2i", 0.3118, 1.0373, 0.0235], ["H", "2i", 0.4468, 0.0903, 0.7445], ["S", "2i", 0.0369, 0.199, 0.626], ["S", "2i", 0.3646, 0.3664, 0.1462]], "relaxed_in": "r²SCAN+rVV10", "starting_structure": "a measured one from the Crystallography Open Database"}, "ground_state": {"method": "r²SCAN+rVV10", "program": "our DFT code", "energy_above_hull_meV_per_atom": 205, "magnetic_order": "none"}, "notes_on_the_results": {"notes": ["What a shell has below the lowest energy that is counted, as in the 2s bands of N, O and F, is left out, so its count can be short. That limit may run through a band here, so the marks and centres of H 1s may depend on it.", "The remaining notes are on the crystal's structure and ground state.", "The crystal's relaxation moved far from the starting structure.", "Its volume ends 8% smaller and its cell's c ends 7% shorter than in the measured structure from which it began. The calculation leaves out thermal and zero-point expansion."]}, "run_times": {"this_property": ["Our DFT code, r²SCAN+rVV10 single point with density of states (32 atoms, 4×4×4 k-mesh, 576-point k-mesh for the density of states): 83 s on 16 vCPUs (AMD EPYC)."]}}